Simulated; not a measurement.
{"formula": "Y3Pt2Ga7", "space_group": "Cmmm", "property": "electric field gradients and quadrupole couplings", "method": {"name": "r²SCAN", "program": "dft", "known_error": "These runs use's own PAW data, which differ from the ground state's."}, "notes": ["The gradients are for atoms at rest. Vzz is the tensor's principal value of largest size. A coupling is the size of eQVzz/h, for the isotope's tabulated quadrupole moment Q (Stone, IAEA, INDC(NDS)-0833, 2021). A site's number counts its element's sites in the structure's order.", "Spin–orbit coupling is left out, which can move the gradients at and beside Pt. In our tests it moved some heavy elements' by next to nothing, and Bi's in Bi₂Se₃ by over half.", "We haven't compared a gradient at Pt with measurement, so the known error doesn't cover it."], "caution": "Some of these results are doubtful; see the notes after them.", "structure": {"cell": {"a": 4.205, "b": 26.31, "c": 4.204}, "sites": [["Y", "2a", 0, 0, 0], ["Y", "4j", 0, 0.3184, 0.5], ["Pt", "4i", 0, 0.1319, 0], ["Ga", "2c", 0.5, 0, 0.5], ["Ga", "4i", 0, 0.2251, 0], ["Ga", "4i", 0, 0.4187, 0], ["Ga", "4j", 0, 0.0813, 0.5]], "relaxed_in": "r²SCAN", "starting_structure": "a calculated one from the Alexandria database"}, "values": {"sites": {"Y1": {"Vzz_1e21_V_per_m2": 0.91, "asymmetry": 0.02}, "Y2": {"Vzz_1e21_V_per_m2": 2.48, "asymmetry": 0.12}, "Pt": {"Vzz_1e21_V_per_m2": -8.19, "asymmetry": 0.27, "Vzz_axis": "along b (towards a neighbouring Ga)"}, "Ga1": {"Vzz_1e21_V_per_m2": 5.59, "asymmetry": 0.01, "isotope": "69Ga", "quadrupole_coupling_size_MHz": 23.1, "highest_NQR_line_MHz": 11.6}, "Ga2": {"Vzz_1e21_V_per_m2": -5.26, "asymmetry": 0.47, "isotope": "69Ga", "quadrupole_coupling_size_MHz": 21.8, "highest_NQR_line_MHz": 11.3}, "Ga3": {"Vzz_1e21_V_per_m2": 11.6, "asymmetry": 0.26, "isotope": "69Ga", "quadrupole_coupling_size_MHz": 48.2, "highest_NQR_line_MHz": 24.3}, "Ga4": {"Vzz_1e21_V_per_m2": 11.8, "asymmetry": 0.35, "isotope": "69Ga", "quadrupole_coupling_size_MHz": 48.7, "highest_NQR_line_MHz": 24.9}}}, "ground_state": {"method": "r²SCAN", "program": "dft", "energy_above_hull_meV_per_atom": 32, "magnetic_order": "none"}, "notes_on_the_results": {"notes": ["At Pt, a coarser mesh of k-points changes the gradient by 7%.", "By Löwdin's projections in the DFT code, Pt's d orbitals hold 8.95 electrons, and dxy + dx²−y² − (dxz + dyz)/2 − dz² is +0.01, with z along the axis of Vzz. These counts move charge from anions to cations, so they compare only between sites with like neighbours, and to about 0.03 electron. A positive imbalance makes Vzz more positive, but uneven p orbitals, which aren't counted, often outweigh it.", "The gradient at Pt is what is left of large parts that cancel.", "At Y1, Y2, Ga1, Ga2, Ga3 and Ga4, a coarser mesh of k-points may change the gradient by up to a quarter, or by 0.04 × 10²¹ V/m² where it is small."]}, "run_times": {"this_property": ["r²SCAN single point with electric field gradients (12 atoms, 832 k-points): 50 s on 4 vCPUs (Intel Xeon).", "r²SCAN single point with electric field gradients on a coarser k-mesh as a check (12 atoms, 384 k-points): 28 s on 4 vCPUs (Intel Xeon).", "r²SCAN single point (12 atoms, 480 k-points): 19 s on 16 vCPUs (AMD EPYC).", "Together these used 10 vCPU-minutes."]}}